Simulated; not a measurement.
{"formula": "LaMg4Zn2", "space_group": "Cmmm", "property": "plasma frequency and Fermi velocity", "method": {"name": "r²SCAN", "program": "The DFT code and BoltzTraP2 26.3.1", "known_error": "In our tests on 28 metals, its plasma frequencies missed the measured ones by 13% in the median and were mostly too high, most of all in the magnets Fe and FeSn, at 1.7 and 2.6 times the measured."}, "notes": ["BoltzTraP2 interpolated the bands from 1539 irreducible k-points. The sums over the Fermi surface are at 300 K, without spin–orbit coupling. The plasma frequency is Drude's, unscreened. All electrons are taken to have one mean free path λ, which isn't calculated. Correlations that make electrons heavier are left out."], "structure": {"cell": {"a": 4.439, "b": 15.764, "c": 4.549}, "sites": [["La", "2a", 0, 0, 0], ["Mg", "4i", 0, 0.3211, 0], ["Mg", "4j", 0, 0.1792, 0.5], ["Zn", "4j", 0, 0.423, 0.5]], "relaxed_in": "r²SCAN", "starting_structure": "a calculated one from the Alexandria database"}, "values": {"plasma_frequency_eV": 4.92, "rms_fermi_velocity_1e5_m_per_s": 6.23, "resistivity_times_mean_free_path_1e-16_ohm_m2": 13.8, "lowest_plasma_frequency_eV": 4.21, "highest_plasma_frequency_eV": 5.59, "resistivity_times_mean_free_path_along_best_axis_1e-16_ohm_m2": 10.4, "resistivity_times_mean_free_path_along_worst_axis_1e-16_ohm_m2": 18.5}, "ground_state": {"method": "r²SCAN", "program": "dft", "energy_above_hull_meV_per_atom": 3, "magnetic_order": "none"}, "notes_on_the_results": {"notes": ["The plasma frequency is 5.59 eV along a, 4.87 along c and 4.21 along b, with a root mean square of 4.92. On their own k-mesh, these sums have 0.54 states per eV and atom at the Fermi level.", "The resistivity times λ is 10.4 × 10⁻¹⁶ Ω m² along a, 14.7 along c and 18.5 along b, with a harmonic mean of 13.8."]}, "run_times": {"this_property": ["r²SCAN single point with band energies (7 atoms, 280 k-points, bands at 96 k-points): 14 s on 4 vCPUs (AMD EPYC).", "r²SCAN single point with band energies, 6 runs (7 atoms, 280 k-points): from 7 s (bands at 240 k-points) to 18 s (bands at 1,539 k-points) on 16 vCPUs (AMD EPYC), summing to 70 s.", "BoltzTraP2, band interpolation and Boltzmann transport, 4 runs (7 atoms, 7 bands): from 12 s (96 irreducible k-points) to 20 s (1,539 irreducible k-points) on 4 vCPUs (AMD EPYC), summing to 57 s.", "Together these used 23 vCPU-minutes."]}}